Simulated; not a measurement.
{"formula": "NbMnAs", "space_group": "Pnma", "property": "electric field gradients and quadrupole couplings", "method": {"name": "r²SCAN", "program": "dft", "known_error": "In our tests on 74 crystals, none a known magnet or with a U, 83 quadrupole couplings lay typically 10% from the measured ones, but small ones can be far off, and in four salts with nearly degenerate d orbitals Fe's Mössbauer splittings were mostly 1.6 to 3 times too large."}, "notes": ["The gradients are for atoms at rest. Vzz is the tensor's principal value of largest size. A coupling is the size of eQVzz/h, for the isotope's tabulated quadrupole moment Q (Stone, IAEA, INDC(NDS)-0833, 2021).", "The gradients are those of the magnetic state, whose order, uneven filling of the orbitals or slight distortion can give a site a gradient or an asymmetry that the structure's symmetry forbids. Where it makes a site's atoms differ, the largest is given. An NQR line leaves out the hyperfine field of that order, which would split it.", "The remaining notes are on the crystal's structure and ground state.", "r²SCAN can give a metal moments that are too large, or that the real one lacks, and can choose the wrong order."], "caution": "Some of these results are doubtful; see the notes after them.", "structure": {"cell": {"a": 6.418, "b": 3.609, "c": 7.787}, "sites": [["Nb", "4c", 0.0362, 0.25, 0.1629], ["Mn", "4c", 0.1409, 0.25, 0.562], ["As", "4c", 0.2648, 0.25, 0.8649]], "relaxed_in": "r²SCAN", "starting_structure": "a calculated one from the Alexandria database"}, "values": {"sites": {"Nb": {"Vzz_1e21_V_per_m2": -2.76, "asymmetry": 0.04, "isotope": "93Nb", "quadrupole_coupling_size_MHz": 21.3, "highest_NQR_line_MHz": 3.56}, "Mn": {"Vzz_1e21_V_per_m2": 2.73, "asymmetry": 0.63, "isotope": "55Mn", "quadrupole_coupling_size_MHz": 21.8, "highest_NQR_line_MHz": 6.12}, "As": {"Vzz_1e21_V_per_m2": -2.71, "asymmetry": 0.98, "isotope": "75As", "quadrupole_coupling_size_MHz": 20.4, "highest_NQR_line_MHz": 11.7}}}, "ground_state": {"method": "r²SCAN", "program": "dft", "energy_above_hull_meV_per_atom": 2, "magnetic_order": "antiferromagnetic"}, "notes_on_the_results": {"notes": ["By Löwdin's projections, As's p orbital along the axis of Vzz holds 1.29 electrons, and the two across it 1.27 each on average. These counts move charge from anions to cations, so they compare only between sites with like neighbours, and to about 0.03 electron. In our tests an imbalance of under 0.2 electron followed the gradient poorly.", "At Nb and Mn, a coarser mesh of k-points may change the gradient by up to a quarter, or by 0.04 × 10²¹ V/m² where it is small.", "Where the asymmetry is near 1, Vzz's sign and axis say little."]}, "run_times": {"this_property": ["r²SCAN single point with electric field gradients, 2 runs (12 atoms, spin-polarised): 40 s (480 k-points) and 2.0 min (1,008 k-points) on 16 vCPUs (AMD EPYC).", "r²SCAN single point (12 atoms, 528 k-points, spin-polarised): 86 s on 16 vCPUs (AMD EPYC).", "Together these used 65 vCPU-minutes."]}}